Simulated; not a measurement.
{"formula": "Zr6C2N", "space_group": "P-31m", "property": "plasma frequency and Fermi velocity", "method": {"name": "r²SCAN", "program": "The DFT code and BoltzTraP2 26.3.1", "known_error": "In our tests on 28 metals, its plasma frequencies missed the measured ones by 13% in the median and were mostly too high, most of all in the magnets Fe and FeSn, at 1.7 and 2.6 times the measured."}, "notes": ["BoltzTraP2 interpolated the bands from 1116 irreducible k-points. The sums over the Fermi surface are at 300 K, without spin–orbit coupling. The plasma frequency is Drude's, unscreened. All electrons are taken to have one mean free path λ, which isn't calculated. Correlations that make electrons heavier are left out.", "These are the figures of the magnetic order that is given, and can change much with that order."], "caution": "The crystal's structure or ground state is in some doubt; see the notes after the results.", "structure": {"cell": {"a": 5.74, "c": 5.381}, "sites": [["Zr", "6k", 0.3314, 0, 0.2358], ["C", "2c", "1/3", "2/3", 0], ["N", "1a", 0, 0, 0]], "relaxed_in": "r²SCAN", "starting_structure": "a calculated one from the Alexandria database"}, "values": {"plasma_frequency_eV": 3.15, "rms_fermi_velocity_1e5_m_per_s": 3.12, "resistivity_times_mean_free_path_1e-16_ohm_m2": 17.1, "lowest_plasma_frequency_eV": 2.67, "highest_plasma_frequency_eV": 3.36, "resistivity_times_mean_free_path_along_best_axis_1e-16_ohm_m2": 15.7, "resistivity_times_mean_free_path_along_worst_axis_1e-16_ohm_m2": 21.0, "spin_polarisation_of_current_percent": 25}, "ground_state": {"method": "r²SCAN", "program": "dft", "energy_above_hull_meV_per_atom": 58, "magnetic_order": "ferromagnetic", "kind_of_order_is_decided_in_this_method": false}, "notes_on_the_results": {"notes": ["The plasma frequency is 3.36 eV in the ab plane and 2.67 along c, with a root mean square of 3.15.", "The resistivity times λ is 15.7 × 10⁻¹⁶ Ω m² in the ab plane and 21.0 along c, with a harmonic mean of 17.1.", "The mean plasma frequency is 2.49 eV for the majority spin and 1.93 eV for the minority spin, which add in squares. In these sums the two spins have 0.46 and 0.21 states per eV and atom, with root-mean-square velocities of 2.97 and 3.42 × 10⁵ m/s. With one relaxation time, the current's spin polarisation is 25%, in favour of the majority spin.", "The remaining notes are on the crystal's structure and ground state.", "Another structure of this formula, one from Alexandria in space group P4_2/mnm, lies 6 meV per atom below the crystal.", "The magnetic order is undecided, since the lowest states are too close to rank with confidence. DFT often gives a metal weak moments that the real one lacks, so this one's may not be real."]}, "run_times": {"this_property": ["r²SCAN single point with band energies, 8 runs (9 atoms, 9×9×9 k-mesh, spin-polarised): from 18 s (bands at 70 k-points) to 39 s (bands at 558 k-points) on 16 vCPUs (AMD EPYC), summing to 3.4 min.", "BoltzTraP2, band interpolation and Boltzmann transport, 4 runs (9 atoms, 16 bands): from 5 s (70 irreducible k-points) to 12 s (1,116 irreducible k-points) on 4 vCPUs (AMD EPYC), summing to 29 s.", "Together these used 57 vCPU-minutes."]}}